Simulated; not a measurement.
{"formula": "Ru2Te3Se", "space_group": "Pm", "property": "one free layer's structure and bands, and the energy to peel it off the crystal", "method": {"name": "r²SCAN+rVV10, with HSE06 for the gap that is marked so", "program": "dft", "known_error": "In our tests its exfoliation energies lay within the wide scatter of measurements for three crystals and 35% under the one measurement for a fourth, the gaps of 11 monolayers were on average a fifth narrower than tunnelling spectra give on a substrate (which itself narrows them), and the ionisation energies of three dichalcogenides were within 0.15 eV of the usual values on a substrate, so that with the narrow gaps their affinities came out 0.4 to 0.6 eV too large, while wide-gap BN's ionisation energy was 1.5 eV too small. Those tests were all without HSE06."}, "notes": ["Energies are for each Å² that the layer has in the crystal.", "A layer's two faces differ, and the crystal's layers all point one way, so the free layer's energy includes that of the field across it, which the crystal lacks.", "X lies along the layer's a, and Y along its b.", "The layer is polar, so its ionisation energies and affinities are for its lower face and then its upper one, by the heights in its structure.", "The layer's other figures leave out spin–orbit coupling.", "The shortest contact between the crystal's layers is Te–Se.", "The layer was relaxed with about 14 Å of vacuum between its images, keeping its symmetry, and wasn't tested for distortions or unstable vibrations. Its cell is converged to about 0.3% by its stress, with any steps made between relaxations in fixed cells.", "The space group and the ground state are the bulk crystal's, as are the sizes of the errors in the later notes, though their warnings about the method hold for the layer too."], "caution": "Some of these results are doubtful; see the notes after them.", "values": {"exfoliation_energy_meV_per_Å2": 24.5, "exfoliation_energy_meV_per_atom": 95, "layer_band_gap_eV": 0.73, "layer_gap_is_direct": false, "layer_least_direct_gap_eV": 0.91, "layer_valence_top_at": "a point 0.4 of the way from Γ to X", "layer_conduction_bottom_at": "X", "layer_band_gap_hse06_eV": 1.37, "layer_band_gap_with_spin_orbit_eV": 0.67, "layer_ionisation_energy_eV": [5.24, 4.79], "layer_electron_affinity_eV": [4.51, 4.07], "layer_step_in_vacuum_level_eV": 0.44, "layer_magnetic_order": "none", "layer_thickness_between_outermost_nuclei_Å": 3.45, "layer_strain_when_freed_percent": {"least": -1.6, "greatest": -1.4}, "layer_spacing_in_the_crystal_Å": 5.98, "shortest_contact_between_layers_Å": 3.39}, "structure": {"free_layer": {"layer_group_in_its_standard_setting": "pm11", "cell": {"a": 3.716, "b": 6.043, "gamma": 90.0}, "columns": ["element", "x", "y", "height_Å"], "atoms": [["Ru", 0.0, 0.1118, -0.133], ["Ru", 0.5, 0.492, -0.059], ["Te", 0.0, 0.7137, -1.441], ["Te", 0.5, 0.8935, 1.24], ["Te", 0.0, 0.3961, 1.726], ["Se", 0.5, 0.2133, -1.726]], "relaxed_in": "r²SCAN+rVV10"}, "bulk_crystal": {"cell": {"a": 5.985, "b": 3.77, "c": 6.143, "beta": 91.72}, "sites": [["Ru", "1a", 0, 0, 0], ["Ru", "1b", 0.0022, 0.5, 0.6126], ["Te", "1a", 0.2989, 0, 0.7145], ["Te", "1a", 0.7843, 0, 0.3844], ["Te", "1b", 0.2227, 0.5, 0.2232], ["Se", "1b", 0.7375, 0.5, 0.8963]], "relaxed_in": "r²SCAN+rVV10", "starting_structure": "a calculated one from the Open Quantum Materials Database"}}, "ground_state": {"method": "r²SCAN+rVV10", "program": "dft", "energy_above_hull_meV_per_atom": 141, "magnetic_order": "none"}, "notes_on_the_results": {"notes": ["Where the edges lie is less sure than the gap, since other valleys may come close.", "In HSE06, by the DFT code, at the same positions and without spin–orbit coupling or a dipole correction, the layer's gap is 1.37 eV, direct or nearly so. The crystal's gap in HSE06 is zero.", "In the DFT code's r²SCAN+rVV10, with no dipole correction, the layer's gap is 0.67 eV with spin–orbit coupling and 0.73 eV without."]}, "run_times": {"this_property": ["r²SCAN+rVV10 single point, 10 runs (6 atoms, 1,485 k-points): 21 to 49 s each on 16 vCPUs (AMD EPYC), summing to 5.2 min.", "r²SCAN+rVV10 single point, 3 runs (6 atoms): from 13 s (30 k-points) to 30 s (135 k-points, cell with vacuum) on 4 vCPUs (AMD EPYC), summing to 58 s.", "r²SCAN+rVV10 relaxation in a fixed cell, 4 runs (6 atoms, 135 k-points, cell with vacuum): from 15 s (6 steps) to 17 s (7 steps) on 16 vCPUs (AMD EPYC), summing to 62 s.", "r²SCAN+rVV10 single point with band energies, 4 runs (6 atoms, 45 k-points, cell with vacuum): from 11 s (bands at 104 k-points) to 14 s (bands at 53 k-points) on 16 vCPUs (AMD EPYC), summing to 51 s.", "HSE06 single point with band energies (6 atoms, 50 k-points, bands at 6 k-points): 31 s on 32 vCPUs (AMD EPYC).", "HSE06 single point with band energies (6 atoms, 147 k-points, bands at 5 k-points): 34 s on 16 vCPUs (AMD EPYC).", "HSE06 single point (6 atoms, 147 k-points): 25 s on 16 vCPUs (AMD EPYC).", "r²SCAN+rVV10+SOC single point with band energies (6 atoms, 30 k-points, bands at 16 k-points): 17 s on 16 vCPUs (AMD EPYC).", "Together these used 2.6 vCPU-hours."]}}